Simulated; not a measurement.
{"formula": "C18H16B2F8N4", "space_group": "P-1", "property": "orbital make-up of the electronic states", "method": {"name": "r²SCAN+rVV10, with Löwdin's projections of the states", "program": "our DFT code", "known_error": "In our tests on 61 crystals, our DFT code and VASP agreed within 0.05 eV on a centre and 1 point on a share nine times in ten, but another choice of orbitals often changes a share by 10 to 60% of itself, and typically moves a centre by 0.1 eV, or by 0.3 for an early metal's d and 0.7 for a metal's p."}, "notes": ["Our DFT code projects the states on free atoms' orbitals, made orthogonal by Löwdin's method, and our own script averages over energy, so counts and shares are approximate.", "A shell's centre is the mean energy of the middle 80% of its filled states, over all its element's atoms, and its marks are the means around their 10% and 90% points. Its count includes its share of the bonds, so a formally empty shell has one too.", "What a shell has below the lowest energy that is counted, as in the 2s bands of N, O and F, is left out, so its count can be short.", "Energies are from the valence-band top, and states are counted down to −12 eV. A shell may have gaps between its marks, so its centre is a mean and needn't be a level. Weight in a distant band can pull a mark far out, and the centre too.", "The shares of the highest filled and the lowest empty state are means over any states that are degenerate with them. Those within 0.3 eV can differ, since a flatter band nearby can outweigh that state.", "The rest of the states lies in shells that aren't named, such as most elements' outer s, or in no orbital, as between the atoms.", "The remaining notes are on the crystal's structure and ground state.", "In a crystal of molecules, the gap in r²SCAN+rVV10 was typically 35 to 45% narrower than by G₀W₀ in our tests."], "caution": "The crystal's structure or ground state is in some doubt; see the notes after the results.", "structure": {"cell": {"a": 7.659, "b": 7.546, "c": 8.78, "alpha": 63.16, "beta": 83.04, "gamma": 84.67}, "sites": [["C", "2i", -0.0009, 0.2284, 0.0133], ["C", "2i", 0.0719, 0.5412, 0.684], ["C", "2i", 0.0958, 0.4698, 0.2303], ["C", "2i", 0.1344, 0.6257, 0.0624], ["C", "2i", 0.163, 0.2392, 0.9273], ["C", "2i", 0.1995, 0.3976, 0.7634], ["C", "2i", 0.2024, 0.1791, 0.4799], ["C", "2i", 0.3843, 0.3417, 0.2151], ["C", "2i", 0.4136, 0.4963, 0.0478], ["H", "2i", 0.0319, 0.8906, 0.8603], ["H", "2i", 0.1027, 0.6614, 0.5585], ["H", "2i", 0.1175, 0.0689, 0.484], ["H", "2i", 0.141, 0.249, 0.5585], ["H", "2i", 0.2656, 0.1272, 0.985], ["H", "2i", 0.3303, 0.4079, 0.6979], ["H", "2i", 0.3292, 0.1104, 0.5224], ["H", "2i", 0.4858, 0.2317, 0.2767], ["B", "2i", 0.3585, 0.8201, 0.3315], ["N", "2i", 0.2297, 0.3325, 0.3022], ["N", "2i", 0.2928, 0.6363, 0.9744], ["F", "2i", 0.1835, 0.896, 0.3024], ["F", "2i", 0.396, 0.8091, 0.4887], ["F", "2i", 0.3731, 0.6292, 0.3416], ["F", "2i", 0.4745, 0.9453, 0.2]], "relaxed_in": "r²SCAN+rVV10", "starting_structure": "a measured one from the Crystallography Open Database"}, "values": {"filled_shells": {"C 2p": {"electrons_per_atom": 2.7, "centre_eV": -4.84, "lower_mark_eV": -9.2, "upper_mark_eV": -1.0}, "H 1s": {"electrons_per_atom": 0.7, "centre_eV": -5.41, "lower_mark_eV": -9.5, "upper_mark_eV": -2.9}, "B 2p": {"electrons_per_atom": 0.8, "centre_eV": -5.83, "lower_mark_eV": -6.2, "upper_mark_eV": -4.8}, "N 2p": {"electrons_per_atom": 3.1, "centre_eV": -4.79, "lower_mark_eV": -9.5, "upper_mark_eV": -0.9}, "F 2p": {"electrons_per_atom": 5.6, "centre_eV": -3.58, "lower_mark_eV": -6.5, "upper_mark_eV": -2.0}}, "shares_within_0.3_eV_of_the_valence_band_top_percent": {"C 2p": 86, "N 2p": 12, "F 2p": 1, "H 1s": 1, "the rest": 1}, "shares_within_0.3_eV_of_the_conduction_band_bottom_percent": {"C 2p": 54, "N 2p": 42, "H 1s": 2, "the rest": 2}, "shares_of_the_highest_filled_state_percent": {"C 2p": 84, "N 2p": 14, "H 1s": 1, "F 2p": 1, "the rest": 1}, "shares_of_the_lowest_empty_state_percent": {"C 2p": 50, "N 2p": 46, "H 1s": 2, "the rest": 2}}, "ground_state": {"method": "r²SCAN+rVV10", "program": "our DFT code", "energy_above_hull_meV_per_atom": 208, "magnetic_order": "none"}, "notes_on_the_results": {"notes": ["The remaining notes are on the crystal's structure and ground state.", "The crystal's relaxation moved far from the starting structure.", "Its volume ends 7% smaller than in the measured structure from which it began. The calculation leaves out thermal and zero-point expansion."]}, "run_times": {"this_property": ["Our DFT code, r²SCAN+rVV10 single point with density of states (48 atoms, 4×4×4 k-mesh, 448-point k-mesh for the density of states): 93 s on 16 vCPUs (AMD EPYC)."]}}